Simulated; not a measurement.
{"formula": "Tb6Dy3Tm2Th", "space_group": "C2/m", "property": "relaxed structure and formation energy", "method": {"name": "r²SCAN", "program": "our DFT code", "known_error": "On compounds of trivalent lanthanides with 4f in the core in our tests, it missed measured volumes by 1.5% and five formation enthalpies by 0.1 eV per atom on average. Its competing phases and elements may have used any of our builds. Put on one zero, their energies agreed within 0.13 meV per atom in nine of ten, but about one magnetic run in fifty ended in another state."}, "notes": ["A learned potential took the relaxation's first steps, and DFT finished it. No distortion of lower symmetry was looked for, except any that an order of spins or orbitals brings, so the crystal may be unstable against one.", "The hull is built from a list of measured and predicted phases of these elements, in the same method. Most of those were relaxed by a learned potential and then loosely by DFT, which in a few left the potential's cell as it was.", "The states at the Fermi level are averaged over about 0.1 eV.", "A label such as Tb1 counts that element's sites, in the structure's order.", "Our list of phases has no other structure of this formula, so none was compared.", "Tb, Dy and Tm are calculated as trivalent, with their 4f electrons held in the core, so those moments and levels are left out. Their PAW files are pslibrary's, regenerated with an added f projector that was set by agreement with VASP.", "Thorium has no stable isotope, so this crystal is radioactive.", "The runs with spin–orbit coupling and without it were VASP's, in r²SCAN, since our DFT code can't add it with our PAW files that hold 4f electrons in the core."], "caution": "Some of these results are doubtful; see the notes after them.", "structure": {"cell": {"a": 6.142, "b": 10.653, "c": 11.822, "beta": 100.06}, "sites": [["Tb", "4i", 0.251, 0, 0.7476], ["Tb", "8j", 0.2487, 0.334, 0.748], ["Dy", "2a", 0, 0, 0], ["Dy", "4g", 0, 0.333, 0], ["Tm", "4h", 0, 0.1672, 0.5], ["Th", "2d", 0, 0.5, 0.5]], "relaxed_in": "r²SCAN", "before_relaxation": {"source": "a calculated one from the Alexandria database", "space_group": "C2/m", "cell": {"a": 6.143, "b": 10.632, "c": 11.777, "beta": 100.01}, "sites": [["Tb", "4i", 0.2526, 0, 0.7486], ["Tb", "8j", 0.2484, 0.3347, 0.7488], ["Dy", "2a", 0, 0, 0], ["Dy", "4g", 0, 0.3328, 0], ["Tm", "4h", 0, 0.1667, 0.5], ["Th", "2d", 0, 0.5, 0.5]]}}, "values": {"formation_energy_eV_per_atom": 0.041, "energy_above_hull_meV_per_atom": 47, "band_gap_eV": 0.0, "states_at_fermi_level_per_eV_per_atom": 1.18, "unenhanced_sommerfeld_coefficient_mJ_per_K2_per_mol_of_atoms": 2.78, "density_g_per_cm3": 8.77, "volume_Å3_per_atom": 31.74, "magnetic_order_without_4f_moments": "antiferromagnetic", "kind_of_order_is_decided_in_this_method": true, "net_moment_without_4f_moments_μB_per_formula_unit": 0.0, "dimensions_of_bonding": 3, "is_polar": false, "nearest_neighbours_Å": {"Tb–Tb": 3.53, "Tb–Th": 3.53, "Dy–Dy": 3.54, "Tb–Tm": 3.54}, "neighbours": {"Tb1": "6 Tb (2 at 3.53 and 4 at 3.56 Å), 1 Th at 3.53 Å, 2 Tm at 3.54 Å and 3 Dy (2 at 3.58 and 1 at 3.59 Å) [cuboctahedron]", "Tb2": "6 Tb at 3.53 to 3.56 Å, 1 Th at 3.53 Å, 2 Tm at 3.54 Å and 3 Dy at 3.58 Å [cuboctahedron]", "Dy1": "6 Dy at 3.55 Å and 6 Tb (4 at 3.58 and 2 at 3.59 Å) [cuboctahedron]", "Dy2": "6 Dy (2 at 3.54, 3 at 3.55 and 1 at 3.56 Å) and 6 Tb at 3.58 Å [cuboctahedron]", "Tm": "6 Tb at 3.54 Å, 3 Tm (2 at 3.54 and 1 at 3.56 Å) and 3 Th at 3.55 Å [cuboctahedron]", "Th": "6 Tb at 3.53 Å and 6 Tm at 3.55 Å [cuboctahedron]"}, "lowest_mixture_of_other_formulas": [{"formula": "Tb5Dy2", "space_group": "C2/c", "share_of_atoms": 0.389, "formation_energy_eV_per_atom": -0.002, "structure_is_from": "Alexandria"}, {"formula": "Tb2Th", "space_group": "R-3m", "share_of_atoms": 0.25, "formation_energy_eV_per_atom": -0.017, "structure_is_by_analogy": true}, {"formula": "Tb2Dy5", "space_group": "C2/c", "share_of_atoms": 0.194, "formation_energy_eV_per_atom": -0.002, "structure_is_from": "Alexandria"}, {"formula": "Tm", "share_of_atoms": 0.167}], "energy_above_that_mixture_meV_per_atom": 47}, "notes_on_the_results": {"notes": ["Its only moments lie outside the 4f shells of Tb, Dy and Tm. The real crystal's order would be set by the 4f moments, which are left out.", "The formation energy is relative to hcp Tb (with weak ferromagnetic 5d moments in r²SCAN; another order or stacking of that metal may lie slightly lower), hcp Dy (with weak ferromagnetic 5d moments in r²SCAN; another order or stacking of that metal may lie slightly lower), hcp Tm (with weak ferromagnetic 5d moments in r²SCAN; another order or stacking of that metal may lie slightly lower) and fcc Th.", "Formation energies here have false steps from one lanthanide to the next. The energy above the hull mostly cancels these steps. These calculations overstate the lanthanides' contraction.", "Only some starts reach its moments, and DFT often gives such a metal moments that the real one lacks, so this one's may not be real. In the real crystal, ordered 4f spins can induce such weak moments, and set their order.", "Its bands and formation energy have no values with spin–orbit coupling, since the run with it ended with other moments than the run without, which may or may not be the coupling's doing. Those runs have no gap, with the coupling or without it.", "Its lanthanide's own metal may have a lower magnetic order or stacking than we have counted, which could raise the energy above the hull slightly."]}, "run_times": {"relaxation_and_ground_state": ["The learned potential PET-OMat, first guess at the structure, which DFT may not use (12 atoms): 10 s on 4 vCPUs (Intel Xeon).", "Our DFT code, r²SCAN single point, 4 runs (12 atoms): from 15 s (108 k-points, light settings) to 76 s (32 k-points, spin-polarised) on 4 vCPUs (Intel Xeon), summing to 2.9 min.", "Our DFT code, r²SCAN single point, 24 runs: from 12 s (12 atoms, 105 k-points, spin-polarised, light settings) to 6.8 min (24 atoms, 128 k-points, spin-polarised) on 16 vCPUs, summing to 35 min.", "Our DFT code, r²SCAN relaxation, 2 runs: 13 s (12 atoms, 108 k-points, 4 steps) and 4.0 min (24 atoms, 60 k-points, spin-polarised, 5 steps) on 16 vCPUs (Intel Xeon).", "Our DFT code, r²SCAN single point with band energies (24 atoms, 128 k-points, bands at 138 k-points, spin-polarised): 14 min on 16 vCPUs (Intel Xeon)."]}}